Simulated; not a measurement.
{"formula": "Ag2VI3O11", "space_group": "Pbca", "property": "relaxed structure and ground state", "method": {"name": "r²SCAN", "program": "dft", "spin_orbit_shift_from": {"band gap": "r²SCAN+SOC", "formation energy": "r²SCAN+SOC"}, "in_general": "The crystal is relaxed with density functional theory in a plane-wave PAW code, using r²SCAN, a meta-GGA functional, with spin. DFT starts from a learned potential's guess (PET-MAD or PET-OMat) where that lies near the starting structure, and from the starting structure too where the guess goes far. A few collinear magnetic orders are tried wherever a moment survives, and the relaxation keeps the starting symmetry unless such an order lowers it. All this is at 0 K, for perfectly ordered crystals, without zero-point energy, spin–orbit coupling, a Hubbard U or long-range dispersion forces."}, "structure": {"cell": {"a": 7.107, "b": 35.039, "c": 7.841}, "sites": [["Ag", "8c", 0.0472, 0.0823, 0.2371], ["Ag", "8c", 0.0497, 0.2386, 0.7833], ["V", "8c", 0.0435, 0.5817, 0.7816], ["I", "8c", 0.1837, 0.6837, 0.0519], ["I", "8c", 0.1948, 0.6488, 0.5348], ["I", "8c", 0.2476, 0.0076, 0.0173], ["O", "8c", 0.016, 0.1202, 0.8747], ["O", "8c", 0.0464, 0.6875, 0.4678], ["O", "8c", 0.0539, 0.5305, 0.8997], ["O", "8c", 0.0535, 0.0377, 0.9497], ["O", "8c", 0.0738, 0.1867, 0.4156], ["O", "8c", 0.0792, 0.6066, 0.9515], ["O", "8c", 0.1826, 0.6909, 0.8215], ["O", "8c", 0.1998, 0.6212, 0.3374], ["O", "8c", 0.2187, 0.5319, 0.2215], ["O", "8c", 0.2243, 0.7329, 0.1111], ["O", "8c", 0.2335, 0.0748, 0.6968]], "relaxed_in": "r²SCAN", "starting_structure": "a measured one from the Crystallography Open Database", "before_relaxation": {"space_group": "Pbca", "cell": {"a": 7.172, "b": 35.245, "c": 7.776}, "sites": [["Ag", "8c", 0.0529, 0.0834, 0.2249], ["Ag", "8c", 0.0536, 0.2385, 0.7829], ["V", "8c", 0.0485, 0.5805, 0.7778], ["I", "8c", 0.1777, 0.6847, 0.0531], ["I", "8c", 0.1871, 0.6484, 0.5332], ["I", "8c", 0.2482, 0.0076, 0.0165], ["O", "8c", 0.0179, 0.1196, 0.8801], ["O", "8c", 0.0458, 0.6867, 0.4612], ["O", "8c", 0.0545, 0.5301, 0.9022], ["O", "8c", 0.0561, 0.0369, 0.9447], ["O", "8c", 0.0747, 0.1869, 0.4173], ["O", "8c", 0.0835, 0.6055, 0.947], ["O", "8c", 0.1813, 0.6896, 0.8229], ["O", "8c", 0.202, 0.6213, 0.3351], ["O", "8c", 0.2211, 0.5312, 0.2225], ["O", "8c", 0.2207, 0.7336, 0.1053], ["O", "8c", 0.2348, 0.0738, 0.6925]]}}, "values": {"volume_Å3_per_atom": 14.36, "density_g_per_cm3": 5.6, "formation_energy_eV_per_atom": -0.74, "cohesive_energy_eV_per_atom": 3.41, "band_gap_eV": 1.05, "least_direct_gap_eV": 1.07, "formation_energy_with_spin_orbit_eV_per_atom": -0.728, "band_gap_with_spin_orbit_eV": 1.01, "magnetic_order": "none"}, "measured": ["The calculation began from the structure of COD 7024504 (Sun et al., Dalton transactions (Cambridge, England : 2003), 2010, doi:10.1039/b917907k)."], "notes_on_the_results": {"notes": ["Relaxed Ag₂VI₃O₁₁: space group Pbca, 136 atoms in the primitive cell, 14.36 Å³ per atom, 5.60 g/cm³", "Neighbours: Ag1 and Ag2 have 6 O at 2.30 to 2.82 Å [more O from 3.04 Å]. V has 6 O (5 at 1.61 to 2.02 and 1 at 2.48 Å) [VO₆ octahedron, uneven bonds, angles 73 to 104°]. I1 and I3 have 3 O at 1.81 to 1.87 Å [IO₃ trigonal pyramid]. I2 has 4 O (3 at 1.80 to 1.94 and 1 at 2.31 Å). O1 and O3 have 1 V at 1.87 to 2.02 Å and 1 I at 1.87 to 1.94 Å (V–O–I 116 to 129°). O2 has 1 I at 1.80 Å and 1 Ag at 2.74 Å (I–O–Ag 116°). O4 has 1 I at 1.82 Å, 1 V at 2.48 Å and 1 Ag at 2.74 Å. O5 has 2 I at 1.85 and 2.31 Å (128° apart) and 1 Ag at 2.82 Å. O6 has 1 V at 1.61 Å and 1 Ag at 2.74 Å (V–O–Ag 121°). O7, O8, O9 and O10 have 1 I at 1.81 to 1.83 Å and 2 Ag at 2.30 to 2.61 Å. O11 has 2 V at 1.74 and 1.99 Å (149° apart). The shortest Ag–Ag distance is 3.56 Å, V–V 3.59 Å and Ag–V 3.83 Å.", "The strongest bonds, judged by their lengths, form layers, and the shortest contact between those is I–O at 2.63 Å.", "DFT ends in this structure both from the starting structure and from a learned potential's guess.", "Formation energy: −0.740 eV per atom, from fcc Ag (space group Fm-3m), bcc V (space group Im-3m), solid I₂ (space group Cmce) and O₂ molecules.", "Magnetism: no moments. No lower state came from starting with parallel or opposed spins.", "Band gap (r²SCAN): 1.05 eV, indirect, from Γ to a point near k = (0.23, 0.17, 0.06). At their nearest, the two edges' k-points lie 0.21 Å⁻¹ apart. The least direct gap is 1.07 eV, at a point near k = (0.13, 0, 0). Here k is in the reciprocal axes of the conventional cell.", "Band gap in r²SCAN, with spin–orbit coupling: 1.01 eV, against 1.05 eV without it. With it the least direct gap is 1.03 eV.", "In r²SCAN the coupling raises the formation energy by 0.012 eV per atom, to −0.728."]}, "run_times": {"this_calculation": ["The learned potential PET-OMat, first guess at the structure, which DFT may not use (136 atoms): 37 s on 4 vCPUs (AMD EPYC).", "r²SCAN single point, 5 runs (136 atoms): from 61 s (9 k-points, light settings) to 9.2 min (12 k-points, spin-polarised) on 16 vCPUs, summing to 17 min.", "r²SCAN relaxation, 4 runs (136 atoms): from 4.5 min (9 k-points, 10 steps) to 7.0 min (18 k-points, 15 steps) on 16 vCPUs, summing to 21 min.", "r²SCAN single point with band energies, 2 runs (136 atoms, 12 k-points): 93 s (bands at 16 k-points) and 2.3 min (bands at 31 k-points) on 16 vCPUs (AMD EPYC).", "r²SCAN+SOC single point with band energies, 2 runs (136 atoms, 9 k-points, bands at 13 k-points): 6.8 to 9.3 min each on 16 vCPUs.", "Together these used 16 vCPU-hours."]}}